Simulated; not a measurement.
{"formula": "Ta3SeI3Br4", "space_group": "P3m1", "property": "effective masses", "method": {"name": "r²SCAN+rVV10 without spin–orbit coupling or phonons, as the bare bands' conductivity masses, averaged over each edge's carriers at 300 K", "program": "The DFT code and BoltzTraP2 26.3.1", "known_error": "We have no test on bands as narrow as its holes', whose masses depend strongly on the functional, and whose real carriers often hop as small polarons, while in our tests the electrons' masses of 12 semiconductors were 8% off HSE06's."}, "notes": ["A carrier's mass is the harmonic mean over directions.", "The distance to the next band is the least at one k-point, among the states within 0.1 eV of the edge.", "Spin–orbit coupling on its heavy atoms can change the masses markedly."], "caution": "Some of these results are doubtful; see the notes after them.", "structure": {"cell": {"a": 7.353, "c": 6.601}, "sites": [["Ta", "3d", 0.1307, 0.8693, 0], ["Se", "1a", 0, 0, 0.2862], ["I", "3d", 0.5024, 0.4976, 0.2384], ["Br", "1b", "1/3", "2/3", 0.7975], ["Br", "3d", 0.8335, 0.1665, 0.7453]], "relaxed_in": "r²SCAN+rVV10", "starting_structure": "a calculated one, made by putting other elements into a structure from the Materials Project or the Crystallography Open Database and relaxing it with the learned potential PET-OMat"}, "values": {"electron_mass_mₑ": 2.1, "electron_masses_by_direction_mₑ": {"in the ab plane": 4.7, "along c": 1.0}, "electron_density_of_states_mass_mₑ": 4.9, "effective_density_of_conduction_states_at_300_K_per_cm3": 2.7e+20, "conduction_bottom_at": "Γ", "distance_to_the_next_conduction_band_eV": 1.0, "hole_mass_mₑ": 7.2, "hole_masses_by_direction_mₑ": {"in the ab plane": 7.3, "along c": 7.0}, "hole_density_of_states_mass_mₑ": 15, "effective_density_of_valence_states_at_300_K_per_cm3": 1.4e+21, "valence_top_at": "M", "distance_to_the_next_valence_band_eV": 0.0}, "ground_state": {"method": "r²SCAN+rVV10", "program": "dft", "energy_above_hull_meV_per_atom": 17, "magnetic_order": "none"}, "notes_on_the_results": {"notes": ["HSE06 puts the conduction bottom at M, so the electrons' masses may differ from these.", "The remaining notes are on the crystal's structure and ground state.", "At its size, the gap in r²SCAN+rVV10 is typically 20 to 40% too narrow, by our tests, and can be under half the real one."]}, "run_times": {"this_property": ["r²SCAN+rVV10 single point with band energies, 5 runs (11 atoms, 5×5×5 k-mesh): from 5 s (bands at 27 k-points) to 48 s (bands at 320 k-points) on 16 vCPUs, summing to 2.1 min.", "r²SCAN+rVV10 single point with band energies (11 atoms, 5×5×5 k-mesh, bands at 1 k-point): 15 s on 4 vCPUs (Intel Xeon).", "BoltzTraP2, band interpolation and Boltzmann transport (11 atoms, 3 bands, 406 irreducible k-points): 3 s on 4 vCPUs (AMD EPYC).", "Together these used 34 vCPU-minutes."]}}